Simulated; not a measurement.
{"material": "P31c Si₃N₄(10-10) on Fm-3m Pd(110)", "what": "A dielectric film's permittivity, and the inverse capacitance of its ideal interface, calculated in r²SCAN+rVV10", "check_against_measurements": "The interface capacitance from this method failed its check against measurements, so it is only an ideal, abrupt interface's and shouldn't be taken for a real device's. On six measured capacitors it did worse than guessing, being about 60 m²/F too low for two of amorphous Al₂O₃, for which sapphire stood in, and from 7 too low to 9 too high for the others. The permittivities were far better than guessing, but also missed the bars that were set beforehand: the static one through a few crystals with soft modes, and the electronic one narrowly.", "cell": {"method": "Both lattices are from r²SCAN+rVV10 in VASP, and the electrode is strained to fit the film. This is the pair's smallest fit, whose faces needn't be those that would grow. The learned potential PET-MAD, with D3's dispersion, relaxed 32 placings and chose the endings and how the two lie. r²SCAN+rVV10 in our DFT code then relaxed the stack to 0.01 eV/Å, within any symmetry that it nearly had, and with the electrode's last 3 Å held where that potential left it. The DFT runs have no spin. It wasn't searched for unstable modes, and nothing tests whether the two would react.", "film": {"bulk_lattice_lengths_A": [7.744, 7.744, 5.614], "atoms": 112, "thickness_between_outer_atoms_A": 26.0, "plane_at_the_interface_before_relaxing": "1 Si"}, "electrode": {"bulk_lattice_lengths_A": [3.897, 3.897, 3.897], "atoms": 28, "thickness_between_outer_atoms_A": 8.9, "plane_at_the_interface_before_relaxing": "4 Pd", "strain_in_the_plane": "+1.8% and −0.6%"}, "shortest_distance_across": "2.07 Å, from the electrode's Pd to the film's N"}, "definitions": "The permittivity is along the film's normal. For a film of thickness t, 1/C per area is t/(ε ε₀) plus this one interface's inverse capacitance, and a capacitor's other interface adds its own. t counts from where the film would begin if all its atoms had the density of its middle, and each Å by which that plane is moved into the film adds 11.29/ε m²/F. A negative value only means that the film acts thinner than t. The added oxide thickness is the same quantity in Å of SiO₂. The electrode's imperfect screening is included. A small part of that, the Fermi level's rise within its bands, was worked out from its levels outside the program. Here t counts from -0.00 Å above the electrode's highest atom. Our DFT code's own output counts t from the input's dielectric_boundary, midway between the two sides, and lacks that small part, so it prints another value.", "with_relaxed_ions": {"method": "r²SCAN+rVV10, on 5×4 k-points with 0.15 eV of Gaussian smearing. A charged sheet over the film draws in 3×10¹² electrons per cm², and the values come from a straight line through the potential's change in the film. The ions relax in its field, at 0 K, with the film free along its normal and in shear but clamped in its plane. Constant forces cancel those that the first relaxation left.", "program": "Our DFT code (PAW, 500 eV)", "known_error": "The permittivity was a median of 4% from measurements at room temperature, on 39 crystals, but four of the five measured above 30 came out 18 to 110% too high. The inverse capacitance failed its check, and in trials on about 40 stacks a thicker film, a tighter relaxation or an electrode's finer k-mesh moved it by up to 0.8 m²/F, but for one that then fell into another structure.", "errors_from_the_lines_bend_and_any_leak_alone": {"permittivity": 0.02, "inverse_capacitance_m2_per_F": 0.04}, "static_permittivity": 7.84, "inverse_interface_capacitance_m2_per_F": -2.1, "added_oxide_thickness_A": -0.7}, "with_frozen_ions": {"method": "r²SCAN+rVV10, on 5×4 k-points with 0.15 eV of Gaussian smearing. A charged sheet over the film draws in 3×10¹² electrons per cm², and the values come from a straight line through the potential's change in the film. The ions are frozen.", "program": "Our DFT code (PAW, 500 eV)", "known_error": "The permittivity was 5% too high on average, against 36 measured crystals. This inverse capacitance wasn't compared with measurements. A k-mesh twice as fine moved it by up to 0.3 m²/F on ten electrodes. VASP repeated it within 0.5 on five of the six stacks that had a value in both codes.", "errors_from_the_lines_bend_and_any_leak_alone": {"permittivity": 0.01, "inverse_capacitance_m2_per_F": 0.1}, "electronic_permittivity": 4.07, "inverse_interface_capacitance_m2_per_F": -3.4, "added_oxide_thickness_A": -1.2}, "bulk_crystal": {"method": "The dielectric response of the film's bulk crystal in r²SCAN+rVV10, along the film's normal, at 0 K and in a fixed cell", "program": "our DFT code", "known_error": "Against measurements, the electronic value was 5% too high on average (41 crystals). The static one was a median of 5% off (43), but up to 60% too high where a mode is soft, and over three times too high in rutile.", "pressure_at_this_lattice_GPa": 0.0, "static_permittivity": 7.84, "electronic_permittivity": 4.07}, "structure": {"about": "As relaxed above. The first 112 atoms are the film's.", "cell_in_the_plane_A": [[5.614, 0.0], [0.0, 7.744]], "symbols": "Si Si N N N N N Si Si Si Si N N N N N N Si Si Si Si N N N N N Si Si Si Si N N N N N Si Si Si Si N N N N N N Si Si Si Si N N N N N Si Si Si Si N N N N N Si Si Si Si N N N N N N Si Si Si Si N N N N N Si Si Si Si N N N N N Si Si Si Si N N N N N N Si Si Si Si N N N N N Si Si Pd Pd Pd Pd Pd Pd Pd Pd Pd Pd Pd Pd Pd Pd Pd Pd Pd Pd Pd Pd Pd Pd Pd Pd Pd Pd Pd Pd", "positions_A": "5.16 4.90 41.05; 2.24 6.47 40.43; 1.18 5.20 40.91; 3.87 5.77 40.59; 1.79 7.97 40.79; -0.33 3.28 40.56; 2.53 2.71 40.21; 1.26 3.71 39.95; 4.04 2.82 39.44; 4.00 5.70 38.76; 2.25 1.11 39.47; 3.93 1.25 38.78; 2.48 6.43 38.62; 1.17 4.12 38.27; 4.04 4.08 38.25; -0.24 6.56 38.27; 1.05 1.37 38.16; 5.17 0.50 37.86; 1.19 5.75 37.74; 1.19 2.80 37.18; 4.02 3.78 36.58; -0.20 2.88 36.15; 2.59 2.88 36.18; 4.89 0.27 36.14; 1.13 5.85 36.02; 3.91 5.29 35.72; 5.19 6.45 35.47; 5.18 1.58 35.05; 2.38 5.47 34.88; 2.37 2.53 34.49; 1.09 1.39 34.21; 3.90 1.91 33.92; 2.07 4.12 33.86; -0.22 6.79 33.77; 2.60 6.74 33.72; 1.21 7.67 33.31; 4.02 6.67 32.74; 4.02 1.86 32.19; 2.38 4.33 32.17; 3.91 5.14 31.93; 2.60 2.69 31.64; 1.22 7.98 31.61; 4.03 7.98 31.61; -0.21 2.69 31.59; 1.10 5.14 31.31; 5.19 4.33 31.07; 1.21 1.87 31.04; 1.22 6.67 30.49; 4.02 7.67 29.91; -0.21 6.74 29.50; 2.60 6.77 29.48; 4.87 4.11 29.38; 1.10 1.92 29.30; 3.91 1.39 29.00; 5.18 2.54 28.73; 5.19 5.46 28.34; 2.38 1.59 28.18; 2.38 6.41 27.79; 1.10 5.27 27.52; 3.91 5.79 27.22; 2.06 7.98 27.14; -0.21 2.90 27.04; 2.60 2.86 27.02; 1.21 3.79 26.61; 4.02 2.79 26.03; 4.02 5.74 25.49; 2.38 0.46 25.46; 3.91 1.26 25.21; 2.60 6.56 24.93; 1.22 4.11 24.91; 4.02 4.11 24.91; -0.21 6.56 24.89; 1.10 1.26 24.60; 5.19 0.46 24.36; 1.22 5.74 24.33; 1.21 2.80 23.79; 4.02 3.79 23.21; -0.21 2.86 22.80; 2.59 2.91 22.77; 4.87 0.23 22.67; 1.11 5.80 22.60; 3.91 5.27 22.29; 5.19 6.41 22.02; 5.18 1.59 21.64; 2.38 5.46 21.48; 2.36 2.55 21.08; 1.09 1.40 20.80; 3.89 1.93 20.53; 2.06 4.13 20.42; -0.19 6.76 20.34; 2.61 6.75 20.33; 1.23 7.66 19.89; 4.03 6.69 19.33; 4.02 1.89 18.80; 2.37 4.37 18.73; 3.90 5.18 18.47; 2.60 2.72 18.24; 1.26 0.24 18.20; 4.06 0.26 18.23; -0.22 2.75 18.25; 1.11 5.17 17.81; -0.43 4.37 17.63; 1.19 1.88 17.73; 1.28 6.71 16.95; 4.06 7.64 16.52; -0.09 6.97 15.98; 2.71 6.73 15.99; 4.77 4.07 15.94; 1.09 2.04 16.00; 3.86 1.51 15.74; -0.40 2.54 15.26; 2.48 2.38 15.06; 0.36 4.26 6.00; 1.77 2.33 7.25; 0.37 4.26 8.67; 1.78 2.31 10.06; 0.38 4.23 11.40; 1.81 2.43 12.89; 0.37 4.79 14.42; 0.36 0.39 6.00; 1.77 6.20 7.25; 0.37 0.39 8.67; 1.77 6.21 10.01; 0.39 0.42 11.46; 1.78 6.05 12.69; 0.24 0.09 14.08; 3.17 4.26 6.00; 4.57 2.33 7.25; 3.17 4.26 8.67; 4.59 2.31 10.06; 3.20 4.21 11.39; 4.65 2.46 13.01; 3.05 4.63 14.85; 3.17 0.39 6.00; 4.57 6.20 7.25; 3.17 0.39 8.67; 4.58 6.22 9.99; 3.19 0.43 11.46; 4.52 6.10 12.65; 2.95 7.83 14.11"}, "run_times": ["structure search with the learned potential PET-MAD and D3 (140 atoms): 620 s on 16 vCPUs (AMD EPYC).", "r²SCAN+rVV10 relaxation of the stack in our DFT code (140 atoms): 984 s on 16 vCPUs (AMD EPYC).", "r²SCAN+rVV10 gating of the stack with frozen ions in our DFT code (140 atoms): 703 s on 16 vCPUs (AMD EPYC).", "r²SCAN+rVV10 gating of the stack with relaxed ions in our DFT code (140 atoms): 1,432 s on 32 vCPUs (AMD EPYC).", "r²SCAN+rVV10 dielectric response of the bulk crystal in our DFT code (28 atoms): 87 s on 16 vCPUs (AMD EPYC)."]}